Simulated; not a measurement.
{"formula": "PdPtTe4", "space_group": "P2/m", "property": "plasma frequency and Fermi velocity", "method": {"name": "r²SCAN+rVV10", "program": "The DFT code and BoltzTraP2 26.3.1", "known_error": "In our tests on 28 metals, its plasma frequencies missed the measured ones by 13% in the median and were mostly too high, most of all in the magnets Fe and FeSn, at 1.7 and 2.6 times the measured."}, "notes": ["BoltzTraP2 interpolated the bands from 7755 irreducible k-points. The sums over the Fermi surface are at 300 K, without spin–orbit coupling. The plasma frequency is Drude's, unscreened. All electrons are taken to have one mean free path λ, which isn't calculated. Correlations that make electrons heavier are left out."], "structure": {"cell": {"a": 5.217, "b": 4.045, "c": 7.021, "beta": 90.24}, "sites": [["Pd", "1a", 0, 0, 0], ["Pt", "1f", 0, 0.5, 0.5], ["Te", "2m", 0.2665, 0, 0.3395], ["Te", "2n", 0.2575, 0.5, 0.8327]], "relaxed_in": "r²SCAN+rVV10", "starting_structure": "a calculated one from the Alexandria database"}, "values": {"plasma_frequency_eV": 4.41, "rms_fermi_velocity_1e5_m_per_s": 6.28, "resistivity_times_mean_free_path_1e-16_ohm_m2": 17.5, "lowest_plasma_frequency_eV": 4.11, "highest_plasma_frequency_eV": 4.65, "resistivity_times_mean_free_path_along_best_axis_1e-16_ohm_m2": 16.6, "resistivity_times_mean_free_path_along_worst_axis_1e-16_ohm_m2": 18.9}, "ground_state": {"method": "r²SCAN+rVV10", "program": "dft", "energy_above_hull_meV_per_atom": 1, "magnetic_order": "none"}, "notes_on_the_results": {"notes": ["The plasma frequency is 4.65 eV along b, 4.45 at 6° from c and 4.11 at 6° from the normal to the bc plane, with a root mean square of 4.41. On their own k-mesh, these sums have 0.47 states per eV and atom at the Fermi level.", "The resistivity times λ is 16.6 × 10⁻¹⁶ Ω m² along b, 17.1 at 3° from c and 18.9 at 3° from the normal to the bc plane, with a harmonic mean of 17.5."]}, "run_times": {"this_property": ["r²SCAN+rVV10 single point with band energies, 14 runs (6 atoms, 280 k-points): from 7 s (bands at 140 k-points) to 26 s (bands at 1,551 k-points) on 16 vCPUs (AMD EPYC), summing to 3.9 min.", "BoltzTraP2, band interpolation and Boltzmann transport, 4 runs (6 atoms, 6 bands): from 7 s (140 irreducible k-points) to 55 s (2,771 irreducible k-points) on 4 vCPUs (AMD EPYC), summing to 84 s.", "BoltzTraP2, band interpolation and Boltzmann transport (6 atoms, 6 bands, 7,755 irreducible k-points): 2.5 min on 32 vCPUs (AMD EPYC).", "Together these used 2.5 vCPU-hours."]}}